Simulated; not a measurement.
{"formula": "Sr2CdGe2OS6", "space_group": "P-42_1m", "property": "relaxed structure and ground state", "method": {"name": "r²SCAN0", "program": "dft", "in_general": "The crystal is relaxed with density functional theory in a plane-wave PAW code, using r²SCAN0, a hybrid of r²SCAN with a quarter of exact exchange, with spin. DFT starts from a learned potential's guess (PET-MAD or PET-OMat) where that lies near the starting structure, and from the starting structure too where the guess goes far. A few collinear magnetic orders are tried wherever a moment survives, and the relaxation keeps the starting symmetry unless such an order lowers it. All this is at 0 K, for perfectly ordered crystals, without zero-point energy, spin–orbit coupling, a Hubbard U or long-range dispersion forces. Here r²SCAN relaxes each crystal first and searches its magnetic orders. r²SCAN0 then relaxes it again on a coarser k-mesh, and its energy is corrected to the usual mesh by the change that r²SCAN shows between the two. In HSE06, where we tested it, that leaves an error of about 2 meV per atom in an insulator, and up to 20 in a metal. Where both functionals give a crystal no moments and a gap of over 0.15 eV, and r²SCAN shows that the coarser mesh displaces its structure, that is corrected in the same way.", "caveats": ["r²SCAN0 is meant for wide gaps. In our tests, those that it put under 5 eV were 0.8 eV too wide on average."]}, "structure": {"cell": {"a": 9.638, "c": 6.227}, "sites": [["Sr", "4e", 0.1562, 0.6562, 0.4873], ["Cd", "2a", 0, 0, 0], ["Ge", "4e", 0.3768, 0.8768, 0.0946], ["O", "2c", 0, 0.5, 0.7923], ["S", "4e", 0.3667, 0.8667, 0.7514], ["S", "8f", 0.062, 0.1859, 0.7363]], "relaxed_in": "r²SCAN0", "starting_structure": "a measured one from the Crystallography Open Database", "before_relaxation": {"space_group": "P-42_1m", "cell": {"a": 9.608, "c": 6.208}, "sites": [["Sr", "4e", 0.1563, 0.6563, 0.4885], ["Cd", "2a", 0, 0, 0], ["Ge", "4e", 0.3757, 0.8757, 0.0952], ["O", "2c", 0, 0.5, 0.7896], ["S", "4e", 0.3658, 0.8658, 0.75], ["S", "8f", 0.0624, 0.1842, 0.734]]}}, "values": {"volume_Å3_per_atom": 24.1, "density_g_per_cm3": 3.68, "formation_energy_eV_per_atom": -1.472, "band_gap_eV": 4.69, "least_direct_gap_eV": 4.75, "magnetic_order": "none"}, "measured": ["The calculation began from the structure of COD 7245028 (Tian et al., RSC Advances, 2022, doi:10.1039/D2RA02605H)."], "notes_on_the_results": {"notes": ["Relaxed Sr₂CdGe₂OS₆: space group P-42_1m, 24 atoms in the primitive cell, 24.10 Å³ per atom, 3.68 g/cm³", "Neighbours: Sr has 1 O at 2.85 Å and 7 S at 3.02 to 3.31 Å. Cd has 4 S at 2.50 Å [CdS₄ tetrahedron, angles 98 to 115°]. Ge has 1 O at 1.82 Å and 3 S (1 at 2.14 and 2 at 2.20 Å) [GeOS₃ tetrahedron, angles 101 to 117°]. O has 2 Ge at 1.82 Å (135° apart) and 2 Sr at 2.85 Å. S1 has 1 Ge at 2.14 Å and 3 Sr (2 at 3.17 and 1 at 3.31 Å). S2 has 1 Ge at 2.20 Å, 1 Cd at 2.50 Å (Ge–S–Cd 110°) and 2 Sr at 3.02 and 3.07 Å. The shortest Ge–Ge distance is 3.36 Å, Sr–Ge 3.76 Å and Cd–Ge 3.87 Å.", "Formation energy: −1.472 eV per atom, from fcc Sr (space group Fm-3m, ferromagnetic in the lowest state that our search found in r²SCAN0, unlike the real metal), hcp Cd (space group P6_3/mmc), Ge (space group Fd-3m), O₂ molecules and orthorhombic S₈ (space group Fddd).", "Magnetism: no moments.", "r²SCAN had relaxed the crystal to 24.29 Å³ per atom.", "Band gap (r²SCAN0): 4.69 eV, indirect, from Z to Γ. The least direct gap is 4.75 eV, at Γ. On this structure r²SCAN's gap is 3.00 eV, and its least direct gap is 3.07 eV. r²SCAN0 is meant for wide gaps. In our tests, those that it put under 5 eV were 0.8 eV too wide on average."]}, "run_times": {"this_calculation": ["The learned potential PET-MAD, first guess at the structure, which DFT may not use (24 atoms): 12 s on 4 vCPUs (AMD EPYC).", "r²SCAN single point, 4 runs (24 atoms): from 9 s (8 k-points) to 81 s (16 k-points, spin-polarised) on 4 vCPUs, summing to 2.4 min.", "r²SCAN relaxation (24 atoms, 16 k-points, 5 steps): 24 s on 4 vCPUs (AMD EPYC).", "r²SCAN0 relaxation (24 atoms, 8 k-points, 5 steps): 1.7 min on 16 vCPUs (Intel Xeon).", "r²SCAN single point with band energies, 2 runs (24 atoms, 16 k-points): 10 s (bands at 17 k-points) and 18 s (bands at 36 k-points) on 16 vCPUs (AMD EPYC).", "r²SCAN0 single point with band energies (24 atoms, 16 k-points, bands at 2 k-points): 44 s on 16 vCPUs (AMD EPYC).", "Together these used 59 vCPU-minutes."]}}